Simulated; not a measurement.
{"formula": "Ba3CdTa2O9", "space_group": "P-3m1", "property": "point defect", "of": {"defect": "Li on Cd's site"}, "method": {"name": "HSE06 supercell at one k-point, with the atoms held where r²SCAN left them after a search in PBEsol, and corrected for its size", "program": "VASP 6.6.1, with our DFT code for the band gap and the permittivities, and pydefect 0.10.1 for the correction", "known_error": "Only two deep acceptors' levels were checked, which were 0.06 and 0.13 eV deeper than measured; it binds localised holes less deeply than our study in r²SCAN, by up to 2 eV in the widest gaps."}, "notes": ["Charges from +1 to −1 were calculated, in a supercell of 90 atoms whose images lie 10.2 Å apart. There, at one mean-value k-point, away from Γ, VASP relaxed nine defect structures with PBEsol, and then, with r²SCAN, the best at each charge that the defect held. A relaxation stops, often at its first step in the second functional, once it is predicted to gain under 4 meV more in the first or 8 meV in the second, and that gain is counted. One that runs out of steps may have up to 50 meV left. The size correction (after Kumagai and Oba) uses a static permittivity of 32 to 52 by axis.", "This Li has no valence electron left to give once the defect's charge is −1, so at +1 the further holes are on the host's atoms. Only the nearest neighbours are listed, so longer bonds may be left out.", "In such a compound of Ta, HSE06's gap may be too wide as well as too narrow, and the levels' depths err with it.", "The remaining notes are on the crystal's structure and ground state.", "In a wide-gap oxide of Ti, V, Nb, Ta, Mo or W, the gap in r²SCAN is typically 0 to 15% below the measured edge of absorption, by our tests.", "With spin–orbit coupling a gap in r²SCAN is usually too narrow, so it needn't be nearer the real one than the gap without."], "caution": "Some of these results are doubtful; see the notes after them.", "values": {"host_band_gap_eV": 5.09, "stable_charges": [1, -1], "transition_levels": [{"charges": "+1/-1", "above_valence_band_eV": 0.96, "below_conduction_band_eV": 4.14}]}, "structure": {"cell": {"a": 5.885, "c": 7.273}, "sites": [["Ba", "1a", 0, 0, 0], ["Ba", "2d", "1/3", "2/3", 0.3369], ["Cd", "1b", 0, 0, 0.5], ["Ta", "2d", "1/3", "2/3", 0.832], ["O", "3e", 0.5, 0, 0], ["O", "6i", 0.1767, 0.8233, 0.6864]], "relaxed_in": "r²SCAN", "starting_structure": "a calculated one from the Materials Project"}, "ground_state": {"method": "r²SCAN", "program": "our DFT code", "energy_above_hull_meV_per_atom": 0, "magnetic_order": "none"}, "notes_on_the_results": {"notes": ["VASP then ran HSE06 on three of the defect's structures and on the perfect cell, with the atoms held. Those are the states that were stable in r²SCAN or might become so, and the hybrid hasn't tested any other charge. The valence-band top is the perfect cell's highest level, moved by r²SCAN's step from its k-point to the true top, and the gap of 5.1 eV is HSE06's by our DFT code. These values leave out spin–orbit coupling, which narrows the ground state's gap by 0.14 eV.", "As the Fermi level rises through the gap, the defect's charge goes from +1 to −1. (+1/−1) lies 0.96 eV above the valence-band top and 4.14 eV below the conduction-band bottom. It takes more than one electron at once (negative U), and there the charge 0 lies 0.27 eV higher.", "Counting from the valence-band top, the study from r²SCAN's energies, in the same gap, has (+1/0) at 0.82 eV; (0/−1) at 0.88 eV. That study's energy at a charge of 0 isn't plain r²SCAN's, whose self-interaction tends to spread a carrier. The trapped hole's energy is taken from its orbital, as calculated in the same structure without that carrier.", "At a charge of −1, it has 6 O at 2.18 to 2.28 Å, where Cd had 6 O at 2.25 Å. At a charge of +1, it has 5 O at 1.98 to 2.43 Å, where Cd had 6 O at 2.25 Å (of which 1 O is now 2.74 Å away), and lies 0.3 Å off the site, and 2 O atoms have moved 0.7 Å off their sites, and two O have formed a bond of 1.54 Å.", "At a charge of +1, HSE06 leaves a force of 0.7 eV/Å, net of any in the perfect cell, on an atom, so that state might gain up to some tenths of an eV by relaxing. With self-interaction taken out, the study in r²SCAN traps a hole 0.88 eV from the valence-band top, at a charge of 0. Methods can differ by half an eV or more on such a carrier, even on one structure."]}, "run_times": {"this_property": ["Our DFT code, r²SCAN single point (15 atoms, 4×4×4 k-mesh): 4 s on 4 vCPUs (AMD EPYC 9R45).", "Our DFT code, HSE06 single point with band energies (15 atoms, 36 k-points, bands at 3 k-points): 76 s on 16 vCPUs (Intel Xeon).", "Our DFT code, r²SCAN single point with band energies (15 atoms, 100 k-points, bands at 4 k-points): 16 s on 4 vCPUs (Intel Xeon).", "Our DFT code, r²SCAN DFPT Γ-point phonons, permittivity and Born charges with their ground state (15 atoms, 4×4×4 k-mesh, further k-points of its own for the field's response): 34 s on 16 vCPUs (AMD EPYC).", "pydefect, finite-size charge corrections, 14 runs: 1 to 3 s each on 4 vCPUs, summing to 30 s.", "Its runs, timed or not, include those on the perfect crystal, and the semilocal search for the defect's structures."]}}